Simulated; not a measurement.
{"formula": "Pd14AlSn", "space_group": "P4/mmm", "property": "Bader charges", "method": {"name": "r²SCAN, with Bader's analysis of the density", "program": "our DFT code", "known_error": "In our tests on over 100 crystals, our DFT code's and VASP's mean charges of an element differed by 0.01 e in the median, and by about 0.3 e at most, in perchlorates, where our DFT code's match a calculation with all the electrons."}, "notes": ["Sites are numbered by element in the order of the structure's list, and are given only where an element's atoms differ by 0.05 e or more.", "A Bader charge is not an oxidation state: in a salt it's usually smaller, and in an alloy it also counts how the atoms share the space.", "Our own script averages the atoms' charges, and gives any maximum of the density on a bond between two like atoms of a non-metal or metalloid to those atoms.", "Electrons between the atoms, as in an electride, count as an atom's unless the density has a maximum there.", "The values leave out spin–orbit coupling."], "structure": {"cell": {"a": 5.618, "c": 7.645}, "sites": [["Pd", "1a", 0, 0, 0], ["Pd", "1c", 0.5, 0.5, 0], ["Pd", "2e", 0, 0.5, 0.5], ["Pd", "2f", 0, 0.5, 0], ["Pd", "8r", 0.2466, 0.2466, 0.2543], ["Al", "1b", 0, 0, 0.5], ["Sn", "1d", 0.5, 0.5, 0.5]], "relaxed_in": "r²SCAN", "starting_structure": "a calculated one from the Alexandria database"}, "values": {"mean_charges_e": {"Pd": -0.2, "Al": 1.78, "Sn": 0.96}, "charges_of_unlike_sites_e": {"Pd1": -0.03, "Pd2": -0.04, "Pd3": -0.31, "Pd4": -0.05, "Pd5": -0.24}, "mean_basin_volumes_Å3": {"Pd": 15.7, "Al": 7.2, "Sn": 14.4}}, "ground_state": {"method": "r²SCAN", "program": "our DFT code", "energy_above_hull_meV_per_atom": 20, "magnetic_order": "none"}, "run_times": {"this_property": ["Our DFT code, r²SCAN single point with Bader charges (16 atoms, 864 k-points): 17 s on 16 vCPUs (AMD EPYC)."]}}